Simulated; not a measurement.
{"formula": "Fr2VCl5", "space_group": "P4/mmm", "property": "magnetocrystalline anisotropy and orbital moments", "method": {"name": "r²SCAN with spin–orbit coupling, in the projected form, by second variation", "program": "dft", "known_error": "Our tests hardly cover such a crystal, and so don't give its error. r²SCAN has no unique form for spins that can tilt. On 60 random magnets with small cells, in the DFT code but with older PAW data and coarser k-meshes, the spin–orbit part in its multicollinear form, which we trust less, differed from the projected form's by a median of 21%, and had the other sign for 6. In the projected form, second variation came within 10% of self-consistent runs for 56 of the 58 of those that had both."}, "notes": ["Spin–orbit coupling is added to the collinear state by second variation. In r²SCAN the spin moments within atomic spheres are V ±1.74 μB. This calculation leaves out the U, so its moments and gap differ from the ground state's. Without spin–orbit coupling, and on a rough k-mesh, the gap is about 1.1 eV.", "With so heavy an element, second variation can be a third off a self-consistent result.", "The anisotropy is for 0 K, and includes the dipolar energy. We haven't tested the orbital moments against measurements.", "The remaining notes are on the crystal's structure and ground state.", "Nearly all the compounds of Fr from which the hull is built are copies of like elements' compounds, so a missing competing phase is likelier than usual.", "In our tests on five chlorides and bromides, the gap in r²SCAN with a U was up to 1.5 eV too narrow.", "r²SCAN+U+rVV10 can choose the wrong magnetic order, or give one to a crystal that really has none."], "caution": "Some of these results are doubtful; see the notes after them.", "values": {"anisotropy_constant_MJ_per_m3": -0.044, "anisotropy_energy_meV_per_magnetic_atom": -0.075, "easy_plane_at_right_angles_to": "c", "direction_is_clear_of_the_known_error": null, "orbital_moments_μB": {"spins along c": {"V": -0.005}, "spins along a": {"V": -0.03}}}, "structure": {"cell": {"a": 7.366, "c": 4.987}, "sites": [["Fr", "2e", 0, 0.5, 0.5], ["V", "1a", 0, 0, 0], ["Cl", "1b", 0, 0, 0.5], ["Cl", "4j", 0.2273, 0.2273, 0]], "relaxed_in": "r²SCAN+U+rVV10 (U = 1 eV on V)", "starting_structure": "a guess, made by putting other elements into another crystal's structure, with its cell estimated from like compounds, by learned potentials and a fit to DFT's volumes"}, "ground_state": {"method": "r²SCAN+U+rVV10", "program": "dft", "energy_above_hull_meV_per_atom": 20, "magnetic_order": "antiferromagnetic"}, "notes_on_the_results": {"notes": ["In the calculated order, spins are opposed in all of the V–V pairs at 4.99 Å. The real crystal's pattern can be another.", "These values may be far off, even in sign, since it is an insulator whose V has 2 of one spin's d orbitals, and none of the other's, over 80% full.", "The spins come out lying in the plane at right angles to c. Along c they cost 0.075 meV per magnetic atom more, so K = −0.044 MJ/m³. In our tests on insulators semilocal functionals have missed by as much as this K, so which direction is easiest is in some doubt.", "In meV per magnetic atom, the energy along a less that along c is made of −0.072 from spin–orbit coupling in second variation and −0.003 from the dipolar fields between the atoms (without a sample's shape). Half the change in each element's spin–orbit energy is Fr +0.065, V −0.123, Cl −0.013. That splits what two elements cause together equally between them, and would add up to the first part if second order were exact.", "Orbital moments are means over a site's atoms, projected on orthogonalised (Löwdin) atomic orbitals, in second variation, and positive where parallel to the atom's spin.", "The dipolar part is summed over the spin density of the run without spin–orbit coupling. It leaves out each atom's field on itself, taking an atom to be all the points that lie nearest to it. With touching spheres as the atoms, it would be −0.002 meV per magnetic atom, in place of −0.003.", "In its projected form, r²SCAN sees the spin density only along the direction that is being tested, so a tilt of the spins away from that direction has no exchange field.", "The finest k-mesh has 216 points, with a smearing of 0.05 eV. The directions are compared by their free energies at that smearing. The PAW data and the cutoff, of 429 eV, are the defaults of the DFT code."]}, "run_times": {"this_property": ["r²SCAN single point (16 atoms, 3×3×3 k-mesh, spin-polarised): 8 s on 8 vCPUs (Intel Xeon).", "NumPy and SciPy, dipolar sum over the spin density: 7 s on 8 vCPUs (Intel Xeon).", "r²SCAN single point with force-theorem magnetic anisotropy, continued from the converged state (16 atoms, 3×3×3 k-mesh, 6×6×6 k-mesh for the non-self-consistent bands, spin-polarised): 72 s on 8 vCPUs (Intel Xeon).", "Together these used 12 vCPU-minutes."]}}